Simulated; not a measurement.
{"formula": "Ca6GaSn2", "space_group": "P-62m", "property": "Mössbauer parameters", "of": {"nucleus": "119Sn"}, "method": {"name": "r²SCAN", "program": "dft", "known_error": "In our tests its isomer shifts missed 27 measured ones by 0.12 mm/s on average, and its splittings were typically a quarter off, and too large for tin(II)."}, "notes": ["The parameters are for atoms at rest. Velocities are for the γ ray of 23.87 keV. The splitting has the sign of eQVzz, for the excited level's tabulated quadrupole moment Q of −132 mb (Stone, IAEA, INDC(NDS)-0833, 2021).", "The isomer shift is against CaSnO₃ or SnO₂, from the density at the nucleus by a straight line that is fitted to the measured shifts of 27 sites. How well it ranks similar crystals hasn't been tested.", "Spin–orbit coupling is left out, which can move the gradients at and beside Sn. In our tests it moved some heavy elements' by next to nothing, and Bi's in Bi₂Se₃ by over half."], "values": {"sites": {"Sn": {"isomer_shift_mm_per_s": 1.88, "quadrupole_splitting_mm_per_s": -1.12, "Vzz_1e21_V_per_m2": 13.6, "asymmetry": 0, "Vzz_axis": "along c"}}}, "structure": {"cell": {"a": 8.495, "c": 4.513}, "sites": [["Ca", "3f", 0.4094, 0, 0], ["Ca", "3g", 0.7487, 0, 0.5], ["Ga", "1a", 0, 0, 0], ["Sn", "2d", "1/3", "2/3", 0.5]], "relaxed_in": "r²SCAN", "starting_structure": "a calculated one from the Alexandria database"}, "ground_state": {"method": "r²SCAN", "program": "dft", "energy_above_hull_meV_per_atom": 41, "magnetic_order": "none"}, "notes_on_the_results": {"notes": ["By Löwdin's projections, Sn's valence shell holds 1.47 s and 3.67 p electrons, of which the p orbital along the axis of Vzz holds 1.11 electrons, and the two across it 1.28 each on average. These counts move charge from anions to cations, so they compare only between sites with like neighbours, and to about 0.03 electron. In our tests an imbalance of under 0.2 electron followed the gradient poorly. In a few test crystals an s electron was worth about +3.6 mm/s of shift, and a p electron −0.4."]}, "run_times": {"this_property": ["r²SCAN single point with electric field gradients (9 atoms, 1,800 k-points): 23 s on 16 vCPUs (AMD EPYC).", "r²SCAN single point with electric field gradients (9 atoms, 896 k-points): 43 s on 4 vCPUs (AMD EPYC).", "r²SCAN single point (9 atoms, 396 k-points): 36 s on 4 vCPUs (AMD EPYC).", "Together these used 11 vCPU-minutes."]}}